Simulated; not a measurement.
{"formula": "CsTlPb", "space_group": "Cm", "property": "lattice thermal conductivity", "of": {"temperature_K": 600}, "method": {"name": "the phonons' Boltzmann equation by relaxation times, with three-phonon and isotope scattering but none by electrons, and wave-like tunnelling between branches, on forces from r²SCAN", "program": "The DFT code and phono3py 4.13, with our own scripts for the force constants", "known_error": "In our tests near 300 K, some in PBEsol, crystals that were too anharmonic for this method or had imaginary modes came out at 0.3 to 4 times the measured value."}, "notes": ["The crystal is taken as perfectly ordered, and any mixing of its elements on one kind of site, as in a solid solution, would usually lower the conductivity, and greatly if their masses differ widely.", "In r²SCAN the crystal has no gap, or one of under 0.1 eV. Heat that electrons carry, which is most of a good metal's, is left out, and so is their scattering of phonons. In our test, InAs, InSb and black phosphorus, whose calculated gaps are under 0.1 eV, came within 13% of their measured conductivities. Cu, TiC and θ-TaN came within 15% of the lattice's part in published calculations that have that scattering, but W was 4 times as high. Al was about 2 to 3.5 times as high as published even without it. TiN, HfN, TaC and NbC, which were checked for their high values, were 4 to 9 times as high as published lattice parts.", "An element's sites are numbered in the order in which the structure lists them.", "The supercells' electrons are smeared by 0.2 eV, which weakens any anomaly that comes from the Fermi surface.", "Wavevectors q are in the reciprocal axes of the conventional cell.", "The vibrations are calculated without spin–orbit coupling, which can shift them with such heavy atoms."], "caution": "Some of these results are doubtful; see the notes after them.", "values": {"conductivity_W_per_m_K": null}, "structure": {"cell": {"a": 16.457, "b": 4.541, "c": 8.268, "beta": 119.56}, "sites": [["Cs", "2a", 0, 0, 0], ["Cs", "2a", 0.3255, 0, 0.3249], ["Tl", "2a", 0.0468, 0, 0.5471], ["Tl", "2a", 0.6624, 0, 0.4569], ["Pb", "2a", 0.2725, 0, 0.7727], ["Pb", "2a", 0.6667, 0, 0.8589]], "relaxed_in": "r²SCAN", "starting_structure": "a calculated one from the Open Quantum Materials Database"}, "ground_state": {"method": "r²SCAN", "program": "dft", "energy_above_hull_meV_per_atom": 10, "magnetic_order": "none"}, "notes_on_the_results": {"notes": ["The conductivity isn't settled, since the fitted force constants give imaginary phonons, among them one of 12i cm⁻¹ at q = (0, 1/2, 0) (in the Brillouin zone of Cm), with 55% of its kinetic energy on Tl (35% on Tl2 and 20% on Tl1) and 36% on Pb (24% on Pb2 and 11% on Pb1), so the crystal may be unstable at 0 K in this method, though the error from the fit or the k-points can be as large in a soft mode.", "With the imaginary modes simply left out, phono3py gives 0.16 W/(m K) at 600 K, as a mean over directions, with principal values from 0.10 to 0.25. That is by relaxation times and tunnelling, and without four-phonon scattering. It may be far off, and counts as no value. In our test in DFT, five real crystals with modes of up to 110i cm⁻¹ came out at 0.3 to 1.9 times their measured conductivities.", "A separate calculation of its harmonic spectrum, by frozen waves, found no imaginary mode at its own wavevectors."]}, "run_times": {"this_property": ["Drawing of randomly displaced supercells: 2 s on 4 vCPUs (AMD EPYC).", "r²SCAN single point, 232 runs: from 9 s (18 atoms, 3×3×3 k-mesh) to 53 s (30 atoms, 24 k-points) on 16 vCPUs, summing to 82 min.", "r²SCAN single point, 16 runs (18 atoms, 18 k-points): 29 to 53 s each on 4 vCPUs (Intel Xeon), summing to 10 min.", "phono3py, harmonic phonons, after a fit of force constants to given forces (6 atoms, 2,090 q-points): 49 s on 16 vCPUs (AMD EPYC).", "phono3py, phonon Boltzmann transport by relaxation times with three-phonon scattering, after a fit of force constants to given forces (6 atoms, 2,090 q-points): 4.2 min on 16 vCPUs (AMD EPYC).", "Together these used 24 vCPU-hours."]}}